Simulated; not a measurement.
{"reaction": "Sn(triaz)2 → Sn(triaz) + triaz", "what": "Loss of triaz from bis(1,3-diisopropyltriazenido)tin as a radical, in the gas", "ligands": {"triaz": "1,3-diisopropyltriazenido"}, "about": "Each species is calculated as one uncharged molecule in vacuum, in its lowest form found, whatever its form in a real solid, liquid or vapour. Molecules are chosen to fill series, and some have never been made.", "series": ["Loss of triaz from M(triaz)2 as a radical, in the gas", "Loss of X from SnX2 as a radical, in the gas"], "method": {"program": "The DFT code, in Gaussian basis sets, with all electrons and scalar relativity (X2C).", "structures": "Shapes, conformers and spins were searched with the learned potential OrbMol-v2. The lowest few of each spin were then relaxed in PBE0-D3(BJ), which also gave the harmonic vibrations. That used x2c-TZVPPall on C and H, and the energies' basis on other atoms.", "energies": "Single points on those structures, each with a search for lower electronic states, in x2c-TZVPPall (quadruple zeta from K on) with added diffuse functions, and with no counterpoise correction. Open shells are unrestricted, and so is a singlet where that lowers it. Each species has the spin that is lowest in ωB97M-V, which is the main method. ωB97M(2) is a double hybrid.", "thermal_terms": "An ideal gas at 1 bar, of rigid rotors with PBE0-D3(BJ)'s unscaled harmonic vibrations. The entropy of modes under about 100 cm⁻¹ is damped by Grimme's formula. Only one conformer counts, so entropies and free energies of floppy molecules are rough. All the methods share these terms, and the spin–orbit shift.", "charges_and_bond_orders": "Intrinsic charges and spin populations come from the DFT code's own form of intrinsic atomic orbitals, and bond orders are Wiberg–Mayer indices in similar orbitals.", "spin_orbit_coupling": "Its shift is that of self-consistent two-component PBE0, in a triple-zeta basis with spin–orbit core potentials on heavy atoms. A light degenerate radical has its first-order lowering instead, and a free F, Cl or Br atom has its hydride's shift plus that lowering (an atom's from the DFT code's built-in PBE atom)."}, "check_against_measurements": "This reaction counts as unchecked, as the check had too few cases like it. On 36 measured main-group bond enthalpies (nearly all to H, halogens or alkyls, and none of them to Ga or In), ωB97M-V is off by a mean of 10 kJ/mol (3.1%), and passes the marks that were set beforehand.", "check_of_the_search": "Of 139 random reactions that were searched again, with 2.5 times the effort and other random starts, 0 of 263 species and 2 of 32 saddles came out over 4 kJ/mol lower. The largest fall in a barrier was 41 kJ/mol (13%). The reaction enthalpies moved by a mean of 0.1 kJ/mol (0.04%). That leaves out 1 whose repeat hadn't ended.", "products_less_reactants": {"enthalpy_at_298_K_kJ_per_mol": {"ωB97M-V": 297.5, "PBE0-D3(BJ)": 273.4, "r²SCAN-D4": 262.0, "ωB97M(2)": 301.8}, "agreement": "The 4 values agree on its sign. They span 40 kJ/mol, or 13% of ωB97M-V's.", "its_parts_kJ_per_mol": {"ωB97M-V electronic energy": 307.9, "spin–orbit shift": -1.1, "PBE0-D3(BJ) zero-point energy": -9.9, "heating to 298 K": 0.7}, "PBE0-D3(BJ)_entropy_at_298_K_J_per_mol_K": 230, "ωB97M-V_Gibbs_energy_at_1_bar_kJ_per_mol": {"298 K": 229, "500 K": 180, "700 K": 131}, "D3(BJ)_dispersion's_part_of_PBE0's_value_kJ_per_mol": 33.5}, "the_broken_bond_in_PBE0-D3(BJ)": {"ligand": "triaz", "binds": "by 2 of its 2 possible donor atoms", "distances_Å": {"Sn–N": [2.2, 2.39]}, "sum_of_those_bonds'_orders": 0.99, "ligand's_intrinsic_charge_e": -0.29, "ligand's_Bader_charge_e": -0.61, "electronic_energy_to_part_the_unrelaxed_fragments_kJ_per_mol": 329, "their_relaxation_afterwards_kJ_per_mol": {"the rest": -14, "the ligand": -31}}, "ceilings_on_the_rate": {"method": "A rough ceiling, as no path was searched: the equilibrium constant, times the rate at which the two products would rejoin if every collision of hard spheres 5 Å across did so, and at most kT/h. A barrier to rejoining, a change of spin or the need to line up makes the real rate lower, perhaps by powers of ten. It's the forward rate alone, in the high-pressure limit, so a small molecule at a reactor's pressure can be far slower, and a surface far faster. The rates aren't checked against measurements, and an error of 10 kJ/mol changes one 8-fold at 300 °C. The methods share their entropies, whose error can be tenfold too, and isn't in the spread.", "200 °C": {"log10_of_the_rate_per_s": {"ωB97M-V": -11.0, "PBE0-D3(BJ)": -8.3, "r²SCAN-D4": -7.0, "ωB97M(2)": -11.4}, "spread_across_methods_in_powers_of_ten": 4.4, "in_ωB97M-V": {"set_by": "the products' parting", "ΔH_kJ_per_mol": 296, "log10_of_the_prefactor_of_exp(−ΔH/RT)_per_s": 21.7}}, "300 °C": {"log10_of_the_rate_per_s": {"ωB97M-V": -5.2, "PBE0-D3(BJ)": -3.0, "r²SCAN-D4": -2.0, "ωB97M(2)": -5.6}, "spread_across_methods_in_powers_of_ten": 3.6, "in_ωB97M-V": {"set_by": "the products' parting", "ΔH_kJ_per_mol": 294, "log10_of_the_prefactor_of_exp(−ΔH/RT)_per_s": 21.6}}, "400 °C": {"log10_of_the_rate_per_s": {"ωB97M-V": -1.2, "PBE0-D3(BJ)": 0.7, "r²SCAN-D4": 1.6, "ωB97M(2)": -1.5}, "spread_across_methods_in_powers_of_ten": 3.1, "in_ωB97M-V": {"set_by": "the products' parting", "ΔH_kJ_per_mol": 293, "log10_of_the_prefactor_of_exp(−ΔH/RT)_per_s": 21.6}}}, "species": [{"species": "Sn(triaz)2", "name": "bis(1,3-diisopropyltriazenido)tin", "formula": "C12H28N6Sn", "spin": "singlet", "spins_tried": ["singlet", "triplet"], "starts_relaxed": {"by the learned potential": 78, "by DFT, until clearly higher": 4}, "in_PBE0-D3(BJ)": {"bonds_to_the_centre": [{"ligand": "triaz", "count": 1, "binds": "by 2 of its 2 possible donor atoms", "distances_Å": {"Sn–N": [2.2, 2.39]}, "sum_of_those_bonds'_orders": 0.99, "ligand's_intrinsic_charge_e": -0.29}, {"ligand": "triaz", "count": 1, "binds": "by 2 of its 2 possible donor atoms", "distances_Å": {"Sn–N": [2.207, 2.377]}, "sum_of_those_bonds'_orders": 0.99, "ligand's_intrinsic_charge_e": -0.29}], "angles_degrees": {"N–Sn–N": [55, 90, 94, 130]}, "centre's_charge_e": {"intrinsic": 0.58, "Bader": 1.23}, "dipole_moment_D": 0.02, "highest_filled_level_eV": -5.88, "orbital_gap_eV": 5.03, "zero_point_energy_kJ_per_mol": 1073.6, "entropy_at_298_K_J_per_mol_K": 688, "strongest_harmonic_infrared_bands_[cm⁻¹,km/mol]": [[1407, 192], [1430, 310], [1453, 423], [3047, 160], [3130, 195]], "atoms_Å": "Sn 0.000 0.000 0.000; C 4.008 1.006 0.511; C 3.222 0.975 -0.791; C 2.731 2.352 -1.197; N 2.092 0.075 -0.675; N 2.239 -1.106 -1.165; N 1.240 -1.846 -0.875; C 1.185 -3.097 -1.617; C 0.485 -4.154 -0.787; C 0.485 -2.891 -2.953; H 4.861 1.684 0.435; H 4.379 0.010 0.755; H 3.370 1.342 1.330; H 3.862 0.571 -1.583; H 2.222 2.318 -2.161; H 3.563 3.054 -1.270; H 2.031 2.737 -0.452; H 2.219 -3.406 -1.807; H 0.447 -5.101 -1.329; H 0.998 -4.322 0.160; H -0.543 -3.853 -0.571; H -0.541 -2.550 -2.797; H 0.452 -3.822 -3.523; H 1.008 -2.140 -3.548; C 1.736 3.449 2.620; C 0.376 2.827 2.339; C -0.441 3.673 1.380; N 0.512 1.490 1.780; N 0.549 0.547 2.638; N 0.520 -0.602 2.058; C 0.625 -1.768 2.913; C 1.958 -2.463 2.683; C -0.553 -2.697 2.672; H 1.619 4.431 3.082; H 2.313 2.817 3.297; H 2.306 3.573 1.698; H -0.166 2.740 3.288; H 0.059 3.749 0.411; H -1.429 3.239 1.217; H -0.568 4.684 1.772; H 0.586 -1.398 3.943; H 2.046 -3.352 3.311; H 2.053 -2.762 1.638; H 2.785 -1.790 2.917; H -1.496 -2.193 2.889; H -0.482 -3.584 3.303; H -0.571 -3.027 1.631"}}, {"species": "Sn(triaz)", "name": "(1,3-diisopropyltriazenido)tin", "formula": "C6H14N3Sn", "spin": "doublet", "⟨S²⟩_in_ωB97M-V": 0.756, "spins_tried": ["doublet", "quartet"], "starts_relaxed": {"by the learned potential": 74, "by DFT, until clearly higher": 6}, "in_PBE0-D3(BJ)": {"bonds_to_the_centre": [{"ligand": "triaz", "count": 1, "binds": "by 2 of its 2 possible donor atoms", "distances_Å": {"Sn–N": [2.202, 2.202]}, "sum_of_those_bonds'_orders": 1.28, "ligand's_intrinsic_charge_e": -0.28}], "angles_degrees": {"N–Sn–N": [57]}, "centre's_charge_e": {"intrinsic": 0.28, "Bader": 0.68}, "centre's_intrinsic_spin_population": 0.89, "dipole_moment_D": 0.39, "highest_filled_level_eV": -4.56, "orbital_gap_eV": 2.62, "zero_point_energy_kJ_per_mol": 534.5, "entropy_at_298_K_J_per_mol_K": 479, "strongest_harmonic_infrared_bands_[cm⁻¹,km/mol]": [[1342, 107], [1384, 299], [1393, 115], [1413, 95], [3122, 116]], "atoms_Å": "Sn 0.000 0.000 0.000; C -0.665 -1.403 3.513; C 0.393 -0.319 3.448; C -0.088 0.978 4.083; N 0.761 -0.112 2.063; N 1.961 0.299 1.823; N 2.059 0.543 0.559; C 3.369 0.892 0.049; C 4.172 -0.356 -0.288; C 3.196 1.792 -1.160; H -0.965 -1.589 4.545; H -0.298 -2.336 3.083; H -1.557 -1.098 2.958; H 1.294 -0.656 3.973; H -0.337 0.825 5.136; H 0.685 1.745 4.018; H -0.979 1.346 3.569; H 3.886 1.442 0.842; H 4.277 -0.991 0.592; H 5.169 -0.091 -0.646; H 3.670 -0.933 -1.068; H 2.643 1.271 -1.947; H 4.165 2.077 -1.570; H 2.647 2.697 -0.899"}}, {"species": "triaz", "name": "the neutral radical of the 1,3-diisopropyltriazenido ligand", "formula": "C6H14N3", "smiles": "CC(C)[N]N=NC(C)C", "spin": "doublet", "⟨S²⟩_in_ωB97M-V": 0.764}], "run_times": ["search over shapes, conformers and spins, with the learned potential OrbMol-v2, 3 runs (23 to 47 atoms): 96 to 1,438 s each on 4 vCPUs (AMD EPYC).", "PBE0-D3(BJ) relaxations and vibrations, in the DFT code (47 atoms): 1,246 s on 32 vCPUs (AMD EPYC).", "single points in four functionals, with PBE0's charges and bond orders, in the DFT code (47 atoms): 335 s on 32 vCPUs (AMD EPYC).", "PBE0-D3(BJ) relaxations and vibrations, in the DFT code, 2 runs (23 to 24 atoms): 204 to 1,649 s each on 8 vCPUs (AMD EPYC).", "single points in four functionals, with PBE0's charges and bond orders, in the DFT code, 2 runs (23 to 24 atoms): 75 to 282 s each on 8 vCPUs (AMD EPYC).", "PBE0 single points without and with spin–orbit coupling, in the DFT code (47 atoms): 51 s on 16 vCPUs (AMD EPYC).", "PBE0 single points without and with spin–orbit coupling, in the DFT code, 2 runs (23 to 24 atoms): 44 to 195 s each on 8 vCPUs (AMD EPYC).", "PBE0-D3(BJ) single points of the two unrelaxed fragments, in the DFT code (24 atoms): 27 s on 16 vCPUs (AMD EPYC)."]}